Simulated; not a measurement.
{"formula": "VO(OH)2", "space_group": "C2/c", "property": "band gap", "method": {"name": "HSE06, without phonons or spin–orbit coupling", "program": "dft", "known_error": "In our tests on seven magnetic oxides of Ti or V, HSE06's gap was 0.9 to 2.2 eV wider than the measured one."}, "notes": ["The least direct gap is taken within one spin.", "Excitations within a partly filled d shell can absorb light far below this gap.", "Coordinates of k are in the reciprocal axes of the conventional cell.", "The remaining notes are on the crystal's structure and ground state.", "r²SCAN+U+rVV10 can choose the wrong magnetic order, or give one to a crystal that really has none.", "A U can give moments to a compound with one d electron that really has none, as it does the metal SrVO₃, and VO₂, whose ions really pair."], "caution": "The crystal's structure or ground state is in some doubt; see the notes after the results.", "structure": {"cell": {"a": 10.465, "b": 3.845, "c": 6.004, "beta": 124.03}, "sites": [["V", "4e", 0, 0.0841, 0.25], ["O", "4e", 0, 0.5071, 0.25], ["O", "8f", 0.1484, 0.002, 0.1455], ["H", "8f", 0.2251, 0.1898, 0.7387]], "relaxed_in": "r²SCAN+U+rVV10 (U = 1 eV on V)", "starting_structure": "a calculated one from the Materials Project"}, "values": {"band_gap_eV": 3.06, "gap_type": "indirect", "valence_top_at": "zone-boundary point k = (0.5, 0.5, −0.5)", "conduction_bottom_at": "zone-boundary point k = (1, 0, 0)", "least_direct_gap_eV": 3.3, "least_direct_gap_at": "zone-boundary point k = (1, 0, 0)", "sizes_of_the_largest_moments_within_atomic_spheres_μB": {"V": 0.73, "O": 0.1}}, "ground_state": {"method": "r²SCAN+U+rVV10", "program": "dft", "energy_above_hull_meV_per_atom": 0, "band_gap_eV": 1.48, "magnetic_order": "ferromagnetic", "kind_of_order_is_decided_in_this_method": false}, "notes_on_the_results": {"notes": ["Both edges belong to the majority spin.", "The remaining notes are on the crystal's structure and ground state.", "The magnetic order is undecided, since the lowest states are too close to rank with confidence.", "The gap depends on the order: in r²SCAN+U+rVV10 and on the same k-points, another state, with opposed spins and no net moment, has a gap that is 0.28 eV wider."]}, "run_times": {"this_property": ["HSE06 single point with band energies (12 atoms, 72 k-points, bands at 4 k-points, spin-polarised): 27 s on 16 vCPUs (AMD EPYC)."]}}